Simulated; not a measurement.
{"formula": "C8H16Au2N8Ni", "space_group": "C2/m", "property": "orbital make-up of the electronic states", "method": {"name": "r²SCAN+rVV10, with Löwdin's projections of the states", "program": "our DFT code", "known_error": "In our tests on 61 crystals, our DFT code and VASP agreed within 0.05 eV on a centre and 1 point on a share nine times in ten, but another choice of orbitals often changes a share by 10 to 60% of itself, and typically moves a centre by 0.1 eV, or by 0.3 for an early metal's d and 0.7 for a metal's p."}, "notes": ["Our DFT code projects the states on free atoms' orbitals, made orthogonal by Löwdin's method, and our own script averages over energy, so counts and shares are approximate.", "A shell's centre is the mean energy of the middle 80% of its filled states, over all its element's atoms, and its marks are the means around their 10% and 90% points. Its count includes its share of the bonds, so a formally empty shell has one too.", "Energies are from the valence-band top, and states are counted down to −12 eV. A shell may have gaps between its marks, so its centre is a mean and needn't be a level. Weight in a distant band can pull a mark far out, and the centre too.", "The shares of the highest filled and the lowest empty state are means over any states that are degenerate with them. Those within 0.3 eV can differ, since a flatter band nearby can outweigh that state.", "The rest of the states lies in shells that aren't named, such as most elements' outer s, or in no orbital, as between the atoms. At the lowest empty state it is so large that the named shells are a poor description. Most metals' empty p shells aren't projected on, so their neighbours' counts and shares take in part of that weight.", "These states are calculated without spin–orbit coupling, which would split Au 5d.", "The remaining notes are on the crystal's structure and ground state.", "Without a U, the gap in r²SCAN+rVV10 of a compound with moments on an open d shell can be several times too narrow.", "r²SCAN+rVV10 can choose the wrong magnetic order, or give one to a crystal that really has none."], "caution": "Some of these results are doubtful; see the notes after them.", "values": {"filled_shells": {"Ni 3d": {"electrons_per_atom": 8.3, "centre_eV": -1.82, "lower_mark_eV": -4.7, "upper_mark_eV": -0.8}, "Au 5d": {"electrons_per_atom": 9.5, "centre_eV": -3.99, "lower_mark_eV": -6.7, "upper_mark_eV": -2.8}, "C 2p": {"electrons_per_atom": 2.7, "centre_eV": -5.48, "lower_mark_eV": -9.0, "upper_mark_eV": -3.3}, "N 2p": {"electrons_per_atom": 3.8, "centre_eV": -5.2, "lower_mark_eV": -8.6, "upper_mark_eV": -2.7}, "H 1s": {"electrons_per_atom": 0.6, "centre_eV": -6.61, "lower_mark_eV": -10.4, "upper_mark_eV": -3.4}}, "shares_within_0.3_eV_of_the_valence_band_top_percent": {"N 2p": 48, "Ni 3d": 39, "H 1s": 3, "C 2p": 2, "the rest": 8}, "shares_within_0.3_eV_of_the_conduction_band_bottom_percent": {"N 2p": 28, "C 2p": 26, "H 1s": 4, "Ni 3d": 2, "Au 5d": 1, "the rest": 39}, "shares_of_the_highest_filled_state_percent": {"N 2p": 49, "Ni 3d": 38, "H 1s": 3, "C 2p": 3, "the rest": 7}, "shares_of_the_lowest_empty_state_percent": {"N 2p": 27, "C 2p": 26, "H 1s": 7, "the rest": 40}, "other_spins_edge_below_the_valence_band_top_eV": 0.72, "other_spins_edge_above_the_conduction_band_bottom_eV": 0.02, "top_and_bottom_have_opposite_spins": false}, "structure": {"cell": {"a": 10.17, "b": 12.93, "c": 6.276, "beta": 120.55}, "sites": [["Ni", "2a", 0, 0, 0], ["Au", "2b", 0, 0.5, 0], ["Au", "2d", 0, 0.5, 0.5], ["C", "4h", 0, 0.3468, 0.5], ["C", "4i", 0.2837, 0, 0.9146], ["C", "8j", 0.085, 0.2152, 0.0926], ["N", "4h", 0, 0.2569, 0.5], ["N", "4i", 0.1627, 0, 0.8912], ["N", "8j", 0.1197, 0.121, 0.2443], ["H", "8j", 0.0842, 0.1322, 0.3681], ["H", "8j", 0.1188, 0.2856, 0.2045], ["H", "8j", 0.1479, 0.2115, -0.0056], ["H", "8j", 0.2344, 0.1093, 0.3431]], "relaxed_in": "r²SCAN+rVV10", "starting_structure": "a measured one from the Crystallography Open Database"}, "ground_state": {"method": "r²SCAN+rVV10", "program": "our DFT code", "energy_above_hull_meV_per_atom": 154, "magnetic_order": "ferromagnetic", "kind_of_order_is_decided_in_this_method": false}, "notes_on_the_results": {"notes": ["What a shell has below the lowest energy that is counted, as in the 2s bands of N, O and F, is left out, so its count can be short. That limit may run through a band here, so the marks and centres of H 1s may depend on it.", "The remaining notes are on the crystal's structure and ground state.", "Its volume ends 7% smaller than in the measured structure from which it began. The calculation leaves out thermal and zero-point expansion.", "The magnetic order is undecided, since the lowest states are too close to rank with confidence."]}, "run_times": {"this_property": ["Our DFT code, r²SCAN+rVV10 single point with density of states (35 atoms, 80 k-points, 640-point k-mesh for the density of states, spin-polarised): 1.7 min on 16 vCPUs (AMD EPYC)."]}}